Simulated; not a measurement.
{"formula": "MgNi3Sn3", "space_group": "R-3", "property": "orbital make-up of the electronic states", "method": {"name": "r²SCAN, with Löwdin's projections of the states", "program": "our DFT code", "known_error": "In our tests on 61 crystals, our DFT code and VASP agreed within 0.05 eV on a centre and 1 point on a share nine times in ten, but another choice of orbitals often changes a share by 10 to 60% of itself, and typically moves a centre by 0.1 eV, or by 0.3 for an early metal's d and 0.7 for a metal's p."}, "notes": ["Our DFT code projects the states on free atoms' orbitals, made orthogonal by Löwdin's method, and our own script averages over energy, so counts and shares are approximate.", "A shell's centre is the mean energy of the middle 80% of its filled states, over all its element's atoms, and its marks are the means around their 10% and 90% points. Its count includes its share of the bonds, so a formally empty shell has one too.", "Energies are from the Fermi level, and states are counted down to −12 eV, or −17 for Sn 5s and Sn 5p. A shell may have gaps between its marks, so its centre is a mean and needn't be a level. Weight in a distant band can pull a mark far out, and the centre too.", "Densities of states are of both spins, and are converged to about 5%, except beside narrow peaks and in dips. Those at the Fermi level are averaged over about 0.1 eV, so beside a steep edge they take in its tail.", "The rest of the states lies in shells that aren't named, such as most elements' outer s, or in no orbital, as between the atoms. Most metals' empty p shells aren't projected on, so their neighbours' counts and shares take in part of that weight.", "These states are calculated without spin–orbit coupling, which would split Sn 5p."], "structure": {"cell": {"a": 7.562, "c": 15.206}, "sites": [["Mg", "6c", 0, 0, 0.1685], ["Ni", "18f", 0.0024, 0.3465, 0.445], ["Sn", "18f", 0.0068, 0.3152, 0.609]], "relaxed_in": "r²SCAN", "starting_structure": "a calculated one from the Alexandria database"}, "values": {"filled_shells": {"Ni 3d": {"electrons_per_atom": 9.0, "centre_eV": -1.9, "lower_mark_eV": -3.2, "upper_mark_eV": -1.0}, "Sn 5s": {"electrons_per_atom": 1.5, "centre_eV": -7.93, "lower_mark_eV": -10.3, "upper_mark_eV": -3.3}, "Sn 5p": {"electrons_per_atom": 2.9, "centre_eV": -3.59, "lower_mark_eV": -7.3, "upper_mark_eV": -1.0}}, "states_at_the_fermi_level_per_eV_per_atom": 0.32, "mean_states_per_eV_per_atom_in_ranges_from_the_fermi_level": {"−1.5 to 0 eV": 0.95, "−0.3 to 0 eV": 0.35, "0 to 0.3 eV": 0.3, "0 to 1.5 eV": 0.3}, "shares_at_the_fermi_level_percent": {"Ni 3d": 47, "Sn 5p": 37, "Sn 5s": 5, "the rest": 12}, "states_at_the_fermi_level_per_eV_per_atom_of_its_element": {"Ni 3d": 0.35, "Sn 5s": 0.038, "Sn 5p": 0.28}}, "ground_state": {"method": "r²SCAN", "program": "our DFT code", "energy_above_hull_meV_per_atom": 78, "magnetic_order": "none"}, "notes_on_the_results": {"notes": ["Within 1.5 eV of the Fermi level the density of states, per eV and atom and averaged over about 0.1 eV, is highest (3.42) at the lower end of that range. Within 1.5 eV of the Fermi level it is lowest (0.21) at +0.70 eV."]}, "run_times": {"this_property": ["Our DFT code, r²SCAN single point with density of states (14 atoms, 6×6×6 k-mesh, 11×11×11 k-mesh for the density of states): 66 s on 16 vCPUs (Intel Xeon)."]}}